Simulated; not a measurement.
{"formula": "Ba2SrTi2O7", "space_group": "I4/mmm", "property": "band gap", "method": {"name": "HSE06, without phonons or spin–orbit coupling, but for the values that name the coupling", "program": "dft", "known_error": "In our tests on 25 oxides of early transition metals to which it gave 2 to 4 eV, HSE06 missed the measured gap, mostly an edge of absorption, by 0.4 eV on average, and was usually too wide."}, "notes": ["Coordinates of k are in the reciprocal axes of the conventional cell."], "structure": {"cell": {"a": 3.965, "c": 21.178}, "sites": [["Ba", "4e", 0, 0, 0.1826], ["Sr", "2a", 0, 0, 0], ["Ti", "4e", 0, 0, 0.4075], ["O", "2b", 0, 0, 0.5], ["O", "4e", 0, 0, 0.3149], ["O", "8g", 0, 0.5, 0.0908]], "relaxed_in": "r²SCAN", "starting_structure": "a calculated one, made by putting other elements into a structure from the Materials Project or the Crystallography Open Database and relaxing it with the learned potential PET-OMat"}, "values": {"band_gap_eV": 3.45, "gap_type": "indirect", "valence_top_at": "zone-boundary point k = (0.5, 0, 0.5)", "conduction_bottom_at": "Γ", "least_direct_gap_eV": 3.6, "least_direct_gap_at": "zone-boundary point k = (0, 0, 1)", "band_gap_with_spin_orbit_eV": 3.45}, "ground_state": {"method": "r²SCAN", "program": "dft", "energy_above_hull_meV_per_atom": 10, "band_gap_eV": 2.35, "magnetic_order": "none"}, "notes_on_the_results": {"notes": ["Spin–orbit coupling doesn't change the gap in r²SCAN on this structure, and so is taken not to change HSE06's."]}, "run_times": {"this_property": ["HSE06 single point with band energies (12 atoms, 64 k-points, bands at 4 k-points): 24 s on 16 vCPUs (Intel Xeon).", "r²SCAN+SOC single point with band energies (12 atoms, 64 k-points, with a search for the band edges over many further k-points): 12 s on 16 vCPUs (AMD EPYC).", "Together these used 9.6 vCPU-minutes.", "Of these, the runs added for a study of the band edges with spin–orbit coupling (methods run: r²SCAN+SOC) used 3.2 vCPU-minutes.", "A calculation may also rest on runs that weren't added for it."]}}